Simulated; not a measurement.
{"formula": "InGaAlSb3", "space_group": "Imm2", "property": "electronic permittivity and Born charges", "method": {"name": "HSE06 perturbation theory, with the ions held, on the structure from r²SCAN+rVV10", "program": "dft", "known_error": "In our tests of HSE06 on 19 crystals without moments, the electronic permittivity was typically 2% from the measured one, and at worst 35% too low."}, "notes": ["Those differ slightly, which adds to the error of any difference between the runs, and can by itself fail a check.", "The structure's stability wasn't tested in HSE06.", "The values leave out spin–orbit coupling.", "The remaining notes are on the crystal's structure and ground state.", "Without spin–orbit coupling, a narrow gap in r²SCAN+rVV10 of a compound of Sb, Te, Hg or Tl can be too wide as well as too narrow.", "With spin–orbit coupling a gap in r²SCAN+rVV10 is usually too narrow, so it needn't be nearer the real one than the gap without."], "caution": "Some of these results are doubtful; see the notes after them.", "values": {"electronic_permittivity": null, "refractive_index": null, "principal_refractive_indices": null, "birefringence": null, "reflectance_below_the_gap": null, "electronic_polarisability_Å3_per_formula_unit": null, "electronic_permittivity_tensor": null, "born_charges_e": null}, "structure": {"cell": {"a": 4.417, "b": 4.424, "c": 18.834}, "sites": [["In", "2a", 0, 0, 0], ["Ga", "2a", 0, 0, 0.3305], ["Al", "2a", 0, 0, 0.6705], ["Sb", "2b", 0, 0.5, 0.2509], ["Sb", "2b", 0, 0.5, 0.5911], ["Sb", "2b", 0, 0.5, 0.9095]], "relaxed_in": "r²SCAN+rVV10", "starting_structure": "a calculated one from the Materials Project"}, "ground_state": {"method": "r²SCAN+rVV10", "program": "dft", "energy_above_hull_meV_per_atom": 13, "magnetic_order": "none"}, "notes_on_the_results": {"notes": ["The numbers that follow are only as calculated, and are too unsure to count as results. The response to a field didn't converge with the k-points of our usual mesh, and no finer one was run.", "Electronic permittivity ε∞, with the ions held: 11.11 along a, 11.22 along b and 11.18 along c, with a mean of 11.17. Well below the gap and above the vibrations, the mean gives a refractive index of 3.342, and the birefringence is 0.015.", "Born charges in e, as means over directions: In +2.16, Ga +2.00 (principal values +1.83, +2.00 and +2.17), Al +1.81, Sb1 −1.94, Sb2 −2.08, Sb3 −1.95.", "Where the gap without exact exchange is narrow or closed, as it is here, HSE06's electronic permittivity can be far off."]}, "run_times": {"this_property": ["HSE06 single point (6 atoms, 48 k-points): 16 s on 16 vCPUs (AMD EPYC).", "HSE06 DFPT permittivity and Born charges with their ground state (6 atoms, 48 k-points): 86 min on 16 vCPUs (AMD EPYC).", "r²SCAN DFPT permittivity and Born charges with their ground state (6 atoms, 48 k-points): 1.7 min on 4 vCPUs (AMD EPYC).", "r²SCAN DFPT permittivity and Born charges with their ground state (6 atoms, 200 k-points, further k-points of its own for the field's response): 41 s on 16 vCPUs (AMD EPYC).", "Together these used 23 vCPU-hours."]}}